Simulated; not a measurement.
{"formula": "Ba2PdPtAu6", "space_group": "C2/m", "property": "Bader charges", "method": {"name": "r²SCAN, with Bader's analysis of the density", "program": "our DFT code", "known_error": "In our tests on over 100 crystals, our DFT code's and VASP's mean charges of an element differed by 0.01 e in the median, and by about 0.3 e at most, in perchlorates, where our DFT code's match a calculation with all the electrons."}, "notes": ["Sites are numbered by element in the order of the structure's list, and are given only where an element's atoms differ by 0.05 e or more.", "A Bader charge is not an oxidation state: in a salt it's usually smaller, and in an alloy it also counts how the atoms share the space.", "Our own script averages the atoms' charges, and gives any maximum of the density on a bond between two like atoms of a non-metal or metalloid to those atoms.", "Electrons between the atoms, as in an electride, count as an atom's unless the density has a maximum there.", "The values leave out spin–orbit coupling."], "values": {"mean_charges_e": {"Ba": 1.45, "Pd": -0.21, "Pt": -0.44, "Au": -0.37}, "charges_of_unlike_sites_e": {"Au1": -0.33, "Au2": -0.4}, "mean_basin_volumes_Å3": {"Ba": 26.8, "Pd": 21.4, "Pt": 24.0, "Au": 24.2}}, "structure": {"cell": {"a": 13.261, "b": 5.53, "c": 9.41, "beta": 134.9}, "sites": [["Ba", "4i", 0.4564, 0, 0.2084], ["Pd", "2a", 0, 0, 0], ["Pt", "2c", 0, 0, 0.5], ["Au", "4i", 0.1375, 0, 0.3865], ["Au", "8j", 0.2496, 0.2503, 0.7363]], "relaxed_in": "r²SCAN", "starting_structure": "a calculated one from the Alexandria database"}, "ground_state": {"method": "r²SCAN", "program": "our DFT code", "energy_above_hull_meV_per_atom": 36, "magnetic_order": "none"}, "run_times": {"this_property": ["Our DFT code, r²SCAN single point with Bader charges (10 atoms, 360 k-points): 18 s on 16 vCPUs (AMD EPYC)."]}}